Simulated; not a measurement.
{"formula": "BaAlNbO5", "space_group": "C2/c", "property": "point defect", "of": {"defect": "K on Ba's site"}, "method": {"name": "HSE06 supercell at one k-point, with the atoms held where r²SCAN left them after a search in PBEsol, and corrected for its size", "program": "VASP 6.6.1, with our DFT code for the band gap and the permittivities, and pydefect 0.10.1 for the correction", "known_error": "Only two deep acceptors' levels were checked, which were 0.06 and 0.13 eV deeper than measured; it binds localised holes less deeply than our study in r²SCAN, by up to 2 eV in the widest gaps."}, "notes": ["Charges from +3 to −1 were calculated, in a supercell of 80 atoms whose images lie 10.6 Å apart. There, at one mean-value k-point, away from Γ, VASP relaxed 15 defect structures with PBEsol, and then, with r²SCAN, the best at each charge that the defect held. A relaxation stops, often at its first step in the second functional, once it is predicted to gain under 4 meV more in the first or 8 meV in the second, and that gain is counted. One that runs out of steps may have up to 50 meV left. The size correction (after Kumagai and Oba) uses a static permittivity of 13 to 146 by axis.", "This K has no valence electron left to give once the defect's charge is −1, so at +1 the further holes are on the host's atoms. Only the nearest neighbours are listed, so longer bonds may be left out.", "The remaining notes are on the crystal's structure and ground state.", "In a wide-gap oxide of Ti, V, Nb, Ta, Mo or W, the gap in r²SCAN is typically 0 to 15% below the measured edge of absorption, by our tests."], "caution": "Some of these results are doubtful; see the notes after them.", "structure": {"cell": {"a": 7.042, "b": 9.358, "c": 7.524, "beta": 114.39}, "sites": [["Ba", "4e", 0, 0.3321, 0.25], ["Al", "4e", 0, 0.6898, 0.25], ["Nb", "4a", 0, 0, 0], ["O", "4e", 0, 0.0556, 0.25], ["O", "8f", 0.0856, 0.1989, 0.605], ["O", "8f", 0.204, 0.4281, 0.8987]], "relaxed_in": "r²SCAN", "starting_structure": "a guess, made by putting other elements into a known structure and scaling its cell"}, "values": {"host_band_gap_eV": 4.48, "stable_charges": [1, 0, -1], "further_charges_may_be_stable": true, "transition_levels": [{"charges": "+1/0", "above_valence_band_eV": 0.56, "below_conduction_band_eV": 3.92}, {"charges": "0/-1", "above_valence_band_eV": 0.79, "below_conduction_band_eV": 3.69}]}, "ground_state": {"method": "r²SCAN", "program": "our DFT code", "energy_above_hull_meV_per_atom": 56, "magnetic_order": "none"}, "notes_on_the_results": {"notes": ["VASP then ran HSE06 on three of the defect's structures and on the perfect cell, with the atoms held. Those are the states that were stable in r²SCAN or might become so, and the hybrid hasn't tested any other charge. The valence-band top is the perfect cell's highest level, moved by r²SCAN's step from its k-point to the true top, and the gap of 4.5 eV is HSE06's by our DFT code.", "As the Fermi level rises through the gap, the defect's charge goes from +1 to 0, then −1. (+1/0) lies 0.56 eV above the valence-band top and 3.92 eV below the conduction-band bottom. (0/−1) lies 0.79 eV above the valence-band top and 3.69 eV below the conduction-band bottom.", "Counting from the valence-band top, the study from r²SCAN's energies, in the same gap, has (0/−1) at 1.18 eV. That study's energy at a charge of 0 isn't plain r²SCAN's, whose self-interaction tends to spread a carrier. The trapped hole's energy is taken from its orbital, as calculated in the same structure without that carrier.", "At a charge of −1, it has 7 O at 2.57 to 2.85 Å, where Ba had 7 O at 2.59 to 2.78 Å. At a charge of 0, with one unpaired electron and 75% of the atoms' spin on one O, it has 7 O at 2.56 to 2.85 Å, where Ba had 7 O at 2.59 to 2.78 Å. At a charge of +1, it has 7 O at 2.51 to 3.01 Å, where Ba had 7 O at 2.59 to 2.78 Å (of which 1 O is now 3.77 Å away), and lies 0.5 Å off the site, and one O atom has moved 2.0 Å off its site, and two O have formed a bond of 1.49 Å.", "At a charge of +1, HSE06 leaves a force of 1.3 eV/Å, net of any in the perfect cell, on an atom, so that state might gain up to some tenths of an eV by relaxing. With self-interaction taken out, the study in r²SCAN traps a hole 1.18 eV from the valence-band top, at a charge of 0. Methods can differ by half an eV or more on such a carrier, even on one structure.", "No starting structure put a second hole into the first one's distortion, so a state with two may lie lower than any here, which would deepen its level or add one.", "The charge 0 is stable by only 0.11 eV, which is within this method's error, so it may not be stable at all. In the study in r²SCAN, the last hole at a charge of +1 is bound hardly more deeply, if at all, than one that traps itself in the perfect crystal, which gains 0.91 eV with its self-interaction avoided. So it may belong or pass to the host, and that charge may not be stable. In such a compound of Nb, HSE06's gap may be too wide as well as too narrow, and the levels' depths err with it."]}, "run_times": {"this_property": ["Our DFT code, r²SCAN single point (16 atoms, 45 k-points): 12 s on 4 vCPUs (Intel Xeon).", "Our DFT code, HSE06 single point with band energies (16 atoms, 24 k-points, bands at 5 k-points): 64 s on 16 vCPUs (Intel Xeon).", "Our DFT code, r²SCAN single point with band energies (16 atoms, 84 k-points, bands at 4 k-points): 24 s on 4 vCPUs (Intel Xeon).", "Our DFT code, r²SCAN DFPT Γ-point phonons, permittivity and Born charges with their ground state (16 atoms, 45 k-points, further k-points of its own for the field's response): 67 s on 16 vCPUs (Intel Xeon).", "Our DFT code, r²SCAN DFPT Γ-point phonons with their ground state (16 atoms, 160 k-points): 63 s on 16 vCPUs (Intel Xeon).", "pydefect, finite-size charge corrections, 25 runs: 2 to 5 s each on 4 vCPUs (AMD EPYC), summing to 71 s.", "Its runs, timed or not, include those on the perfect crystal, and the semilocal search for the defect's structures."]}}